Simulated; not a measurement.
{"formula": "Pb2ZnNiO6", "space_group": "R3", "property": "relaxed structure and formation energy", "method": {"name": "r²SCAN+U (U = 2.4 eV on Ni)", "program": "dft", "known_error": "On oxides and halides with a U in our tests, it missed measured formation enthalpies by 0.03 eV per atom and volumes by 1% on average. Its competing phases and elements may have used any of our builds. Put on one zero, their energies agreed within 0.13 meV per atom in nine of ten, but about one magnetic run in fifty ended in another state."}, "notes": ["A learned potential took the relaxation's first steps, and DFT finished it. No distortion of lower symmetry was looked for, except any that an order of spins or orbitals brings, so the crystal may be unstable against one.", "The values with spin–orbit coupling rest on a further run, with no atom moved and the spins started along c. All the others leave it out. In our tests on four compounds of Pb, formation energies lay 0.12 eV per atom below measured enthalpies on average without the coupling, and 0.03 below with it.", "The hull is built from a list of measured and predicted phases of these elements, in the same method. Most of those were relaxed by a learned potential and then loosely by DFT, which in a few left the potential's cell as it was.", "The energies of the metals with a U, and of O₂, F₂ and Cl₂, each have a shift that is fitted to measured formation enthalpies.", "A label such as Pb1 counts that element's sites, in the structure's order.", "The formation energy is relative to fcc Pb, hcp Zn, Ni's fitted energy and O₂'s fitted energy.", "Our list of phases has no other structure of this formula, so none was compared.", "Its two gaps alone don't show whether spin–orbit coupling has inverted the bands.", "r²SCAN+U can choose the wrong magnetic order, or give one to a crystal that really has none."], "caution": "Some of these results are doubtful; see the notes after them.", "values": {"formation_energy_eV_per_atom": -1.227, "energy_above_hull_meV_per_atom": 9, "band_gap_eV": 0.0, "states_at_fermi_level_per_eV_per_atom": 0.007, "unenhanced_sommerfeld_coefficient_mJ_per_K2_per_mol_of_atoms": 0.017, "density_g_per_cm3": 8.75, "volume_Å3_per_atom": 12.04, "magnetic_order": "antiferromagnetic", "kind_of_order_is_decided_in_this_method": false, "net_moment_μB_per_formula_unit": 0.0, "formation_energy_with_spin_orbit_eV_per_atom": -1.177, "band_gap_with_spin_orbit_eV": 0.05, "dimensions_of_bonding": 3, "is_polar": true, "nearest_neighbours_Å": {"Zn–O": 2.03, "Ni–O": 2.05, "Pb–O": 2.13}, "neighbours": {"Pb1": "6 O (3 at 2.14 and 3 at 2.25 Å) [PbO₆ octahedron, angles 78 to 107°]", "Pb2": "6 O (3 at 2.13 and 3 at 2.28 Å) [PbO₆ octahedron, angles 75 to 108°]", "Zn": "6 O (3 at 2.03 and 3 at 2.25 Å) [ZnO₆ octahedron, uneven bonds, angles 78 to 104°]", "Ni": "6 O (3 at 2.05 and 3 at 2.12 Å) [NiO₆ octahedron, angles 81 to 99°]", "O1": "1 Ni at 2.05 Å, 2 Pb at 2.13 and 2.25 Å and 1 Zn at 2.25 Å", "O2": "1 Zn at 2.03 Å, 1 Ni at 2.12 Å and 2 Pb at 2.14 and 2.28 Å"}, "shortest_distances_of_other_pairs_Å": {"Pb–Ni": 3.02, "Pb–Zn": 3.1, "Zn–Ni": 3.84, "Pb–Pb": 3.89}, "lowest_mixture_of_other_formulas": [{"formula": "PbNiO3", "space_group": "R3c", "share_of_atoms": 0.5, "formation_energy_eV_per_atom": -1.15, "structure_is_from": "the Materials Project"}, {"formula": "PbO2", "space_group": "P4_2/mnm", "share_of_atoms": 0.3, "formation_energy_eV_per_atom": -1.063, "structure_is_from": "the Materials Project"}, {"formula": "ZnO", "space_group": "P6_3mc", "share_of_atoms": 0.2, "formation_energy_eV_per_atom": -1.71, "structure_is_from": "the Materials Project"}], "energy_above_that_mixture_meV_per_atom": 9}, "structure": {"cell": {"a": 5.406, "c": 14.272}, "sites": [["Pb", "3a", 0, 0, 0], ["Pb", "3a", 0, 0, 0.4957], ["Zn", "3a", 0, 0, 0.2175], ["Ni", "3a", 0, 0, 0.7075], ["O", "9b", 0.045, 0.6913, 0.7755], ["O", "9b", 0.0474, 0.3622, 0.2764]], "relaxed_in": "r²SCAN+U (U = 2.4 eV on Ni)", "before_relaxation": {"source": "a calculated one from the Alexandria database", "space_group": "R3", "cell": {"a": 5.477, "c": 14.508}, "sites": [["Pb", "3a", 0, 0, 0], ["Pb", "3a", 0, 0, 0.4955], ["Zn", "3a", 0, 0, 0.217], ["Ni", "3a", 0, 0, 0.7067], ["O", "9b", 0.045, 0.6921, 0.7748], ["O", "9b", 0.0482, 0.363, 0.276]]}}, "notes_on_the_results": {"notes": ["The states at the Fermi level are averaged over about 0.1 eV. The mesh of k-points doesn't resolve so few, so they and the Sommerfeld coefficient are only rough.", "Through its 6 O, Pb1 shares a face with 1 Zn, edges with 3 Ni, and corners with 6 Pb (Pb–O–Pb 125 to 127°) and 3 Zn. Through its 6 O, Pb2 shares a face with 1 Ni, edges with 3 Zn, and corners with 6 Pb (Pb–O–Pb 125 to 127°) and 3 Ni. Through its 6 O, Zn shares a face with 1 Pb, edges with 3 Pb, and corners with 3 Pb and 6 Ni. Through its 6 O, Ni shares a face with 1 Pb, edges with 3 Pb, and corners with 3 Pb and 6 Zn.", "The magnetic order is undecided, since the lowest states are too close to rank with confidence.", "Occupations of the d shells' natural orbitals, out of 1 for each spin, with U = 2.4 eV on Ni: Ni, majority 1.00 × 3, 0.99 × 2 and minority 0.99 × 3, 0.15 × 2.", "The electrons with a U may settle in several states, and this is the lowest that a search found in this cell.", "Any gap is under 0.05 eV, as the valence and conduction bands touch or nearly do. They are at most 0.04 eV apart.", "The crystal comes out as a metal with its U, which suits insulators: a U favours moments, and an order of charges or orbitals that would open a gap can be missed."]}, "run_times": {"relaxation_and_ground_state": ["The learned potential PET-OMat, first guess at the structure, which DFT may not use (10 atoms): 6 s on 4 vCPUs (AMD EPYC).", "r²SCAN+U single point, 6 runs: from 8 s (10 atoms, 6×6×6 k-mesh, light settings) to 21 s (20 atoms, 24 k-points, spin-polarised, light settings) on 4 vCPUs (Intel Xeon), summing to 88 s.", "r²SCAN+U single point, 6 runs (spin-polarised): from 10 s (20 atoms, 108 k-points, light settings) to 96 s (20 atoms, 400 k-points) on 16 vCPUs (Intel Xeon), summing to 3.4 min.", "r²SCAN+U search for the lowest filling of the orbitals, 2 runs (spin-polarised, light settings): 12 s (10 atoms, 25 k-points) and 18 s (20 atoms, 12 k-points) on 4 vCPUs (Intel Xeon).", "r²SCAN+U relaxation (10 atoms, 7×7×7 k-mesh, spin-polarised, 6 steps): 18 s on 16 vCPUs (Intel Xeon).", "r²SCAN+U single point with band energies, 2 runs (20 atoms, 400 k-points, spin-polarised): 1.9 min (bands at 8 k-points) and 2.6 min (bands at 454 k-points) on 16 vCPUs (Intel Xeon).", "r²SCAN+U single point with density of states (20 atoms, 80 k-points, 640-point k-mesh for the density of states, spin-polarised): 3.9 min on 16 vCPUs (Intel Xeon).", "r²SCAN+U+SOC single point with density of states (20 atoms, 80 k-points, 640-point k-mesh for the density of states): 14 min on 16 vCPUs (Intel Xeon).", "r²SCAN+U+SOC single point with band energies, 2 runs (20 atoms, 80 k-points): 59 s (bands at 14 k-points) and 76 s (with a search for the band edges over many further k-points) on 16 vCPUs (Intel Xeon).", "Together these used 7.7 vCPU-hours."]}}